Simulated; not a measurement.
{"formula": "CsRb2HgF6", "space_group": "P2_1/c", "property": "electric field gradients and quadrupole couplings", "method": {"name": "r²SCAN", "program": "dft", "known_error": "These runs use the DFT code's usual PAW data, as the ground state did."}, "notes": ["The gradients are for atoms at rest. Vzz is the tensor's principal value of largest size. A coupling is the size of eQVzz/h, for the isotope's tabulated quadrupole moment Q (Stone, IAEA, INDC(NDS)-0833, 2021). A site's number counts its element's sites in the structure's order.", "Spin–orbit coupling is left out, which can move the gradients at and beside Hg. In our tests it moved some heavy elements' by next to nothing, and Bi's in Bi₂Se₃ by over half.", "We haven't compared a gradient at Hg with measurement, so the known error doesn't cover it.", "The gradients are those of the magnetic state, whose order, uneven filling of the orbitals or slight distortion can give a site a gradient or an asymmetry that the structure's symmetry forbids. Where it makes a site's atoms differ, the largest is given. An NQR line leaves out the hyperfine field of that order, which would split it.", "The remaining notes are on the crystal's structure and ground state.", "r²SCAN can choose the wrong magnetic order, or give one to a crystal that really has none."], "caution": "Some of these results are doubtful; see the notes after them.", "structure": {"cell": {"a": 6.641, "b": 7.094, "c": 11.142, "beta": 124.04}, "sites": [["Cs", "2a", 0, 0, 0], ["Rb", "4e", 0.2141, 0.0458, 0.7375], ["Hg", "2d", 0.5, 0, 0.5], ["F", "4e", 0.2132, 0.1647, 0.4717], ["F", "4e", 0.2169, 0.7484, 0.3946], ["F", "4e", 0.4211, 0.0888, 0.2982]], "relaxed_in": "r²SCAN", "starting_structure": "a calculated one from the Alexandria database"}, "values": {"sites": {"Cs": {"Vzz_1e21_V_per_m2": -7.71, "asymmetry": 0.82, "isotope": "133Cs", "quadrupole_coupling_size_MHz": 0.639, "highest_NQR_line_MHz": 0.127}, "Rb": {"Vzz_1e21_V_per_m2": 4.6, "asymmetry": 0.6, "isotope": "87Rb", "quadrupole_coupling_size_MHz": 14.8, "highest_NQR_line_MHz": 7.85}, "Hg": {"Vzz_1e21_V_per_m2": -19.9, "asymmetry": 0.07, "Vzz_axis": "at 86° to its shortest bond (to F)", "isotope": "201Hg", "quadrupole_coupling_size_MHz": 187, "highest_NQR_line_MHz": 93.4}, "F1": {"Vzz_1e21_V_per_m2": 16.5, "asymmetry": 0.04}, "F2": {"Vzz_1e21_V_per_m2": 4.51, "asymmetry": 0.14}, "F3": {"Vzz_1e21_V_per_m2": 16.9, "asymmetry": 0.02}}}, "ground_state": {"method": "r²SCAN", "program": "dft", "energy_above_hull_meV_per_atom": 20, "magnetic_order": "antiferromagnetic", "kind_of_order_is_decided_in_this_method": false}, "notes_on_the_results": {"notes": ["Among the atoms of Hg, Vzz lies along 2 different directions.", "Where the asymmetry is near 1, Vzz's sign and axis say little.", "The remaining notes are on the crystal's structure and ground state.", "The magnetic order is undecided, since the lowest states are too close to rank with confidence.", "The gap depends on the order: in r²SCAN and on the same k-points, another state, with a net moment of 1.0 μB per formula unit, has a gap that is 0.13 eV narrower.", "The ground state's band edges weren't searched for again with spin–orbit coupling, so its gap with that may be too wide.", "In r²SCAN, a gap as narrow as this crystal's is often half the real one, or less."]}, "run_times": {"this_property": ["r²SCAN single point with electric field gradients (40 atoms, 48 k-points, spin-polarised): 36 s on 16 vCPUs (Intel Xeon)."]}}